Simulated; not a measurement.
{"formula": "PdAu2F8", "space_group": "P2_1/c", "property": "dielectric response", "method": {"name": "r²SCAN finite displacements for the vibrations and the Born charges, by forces and Berry phases, and HSE06 perturbation theory for the electronic permittivity, at 0 K, in its magnetic order", "program": "dft", "known_error": "In our tests of this method on magnetic insulators in which HSE06 gave a value, most of them with a U, the electronic permittivity was typically 5% from the measured one (12 crystals, whose mean errors reached 10%), and the static one typically 7% (15, many measured at room temperature, whose mean errors reached 21%), but no tested crystal had a moment on a 4d or 5d metal."}, "notes": ["Perturbation theory here doesn't take r²SCAN with spin, so the electronic permittivity is HSE06's, on the same structure.", "The indices and the reflectance, at normal incidence, hold well below the gap and above the vibrations, and the polarisability is by Clausius and Mossotti's relation. A single permittivity is a mean over directions, and the single index and the reflectance follow from the mean electronic permittivity. The principal indices are listed lowest first, and the birefringence is their spread.", "Tensors have x along a and y in the plane of a and b, and a Born tensor is that of the atom at its site's listed position, with a row for each direction of the field. An element's sites are numbered in the structure's order.", "The listed frequencies are harmonic, at Γ and transverse, with each degenerate set given once. Stability away from Γ wasn't calculated.", "The values leave out spin–orbit coupling.", "The remaining notes are on the crystal's structure and ground state.", "r²SCAN can choose the wrong magnetic order, or give one to a crystal that really has none."], "caution": "The crystal's structure or ground state is in some doubt; see the notes after the results.", "structure": {"cell": {"a": 5.193, "b": 10.935, "c": 7.656, "beta": 133.37}, "sites": [["Pd", "2a", 0, 0, 0], ["Au", "4e", 0.2522, 0.186, 0.5172], ["F", "4e", 0.0662, 0.6027, 0.2943], ["F", "4e", 0.0681, 0.1553, 0.857], ["F", "4e", 0.4424, 0.0284, 0.6785], ["F", "4e", 0.455, 0.7293, 0.182]], "relaxed_in": "r²SCAN", "starting_structure": "a measured one from the Crystallography Open Database"}, "values": {"static_permittivity": 4.35, "electronic_permittivity": 3.01, "ionic_permittivity": 1.34, "refractive_index": 1.73, "principal_refractive_indices": [1.534, 1.822, 1.831], "birefringence": 0.298, "reflectance_below_the_gap": 0.072, "electronic_polarisability_Å3_per_formula_unit": 15.1, "static_permittivity_tensor": [[3.34, 0, 0.09], [0, 5.06, 0], [0.09, 0, 4.66]], "electronic_permittivity_tensor": [[2.35, 0, -0.03], [0, 3.35, 0], [-0.03, 0, 3.32]], "born_charges_e": [{"site": "Pd", "mean": 2.44, "tensor": [[1.98, 0.18, -0.08], [-0.16, 2.78, -0.46], [-0.05, -0.13, 2.57]]}, {"site": "Au", "mean": 2.43, "tensor": [[1.11, -0.38, 0], [0.1, 3.06, 0.04], [0.15, -0.21, 3.13]]}, {"site": "F1", "mean": -0.92, "tensor": [[-0.47, -0.16, 0.27], [-0.16, -0.8, 0.74], [0.2, 0.64, -1.49]]}, {"site": "F2", "mean": -0.96, "tensor": [[-0.57, -0.53, -0.07], [-0.33, -1.73, -0.35], [0, -0.35, -0.59]]}, {"site": "F3", "mean": -0.89, "tensor": [[-0.45, 0.19, -0.31], [0.21, -1.23, 0.7], [-0.31, 0.75, -0.98]]}, {"site": "F4", "mean": -0.89, "tensor": [[-0.61, 0.1, 0.15], [0.02, -0.69, -0.58], [-0.02, -0.53, -1.36]]}], "infrared_active_frequencies_cm-1": [47, 53, 77, 89, 102, 106, 116, 121, 141, 155, 165, 181, 184, 197, 211, 221, 221, 235, 237, 315, 315, 318, 326, 333, 335, 521, 525, 544, 547, 554, 557, 595, 596], "permittivity_that_each_adds": [0.0, 0.0, 0.02, 0.03, 0.01, 0.05, 0.08, 0.04, 0.07, 0.0, 0.01, 0.04, 0.04, 0.05, 0.03, 0.02, 0.03, 0.02, 0.01, 0.1, 0.03, 0.03, 0.01, 0.05, 0.01, 0.02, 0.03, 0.09, 0.08, 0.16, 0.07, 0.1, 0.03], "other_optical_frequencies_cm-1": [30, 56, 61, 66, 68, 90, 129, 131, 148, 161, 177, 186, 201, 217, 228, 235, 277, 288, 288, 303, 313, 316, 516, 522, 541, 545, 553, 574, 594, 617], "highest_polar_longitudinal_frequency_cm-1": 638}, "ground_state": {"method": "r²SCAN", "program": "dft", "energy_above_hull_meV_per_atom": 0, "magnetic_order": "antiferromagnetic"}, "notes_on_the_results": {"notes": ["Of the 1.34 that the ions add to the mean permittivity, 0.16 comes from the vibration at 554 cm⁻¹ (kinetic energy 85% F and 15% Au). The lowest vibration that adds 0.1 or more is at 315 cm⁻¹ (73% F and 23% Pd), and adds 0.10. The polar vibrations' mean frequency, weighted by what each adds and taken over inverse squares, is 217 cm⁻¹. That leaves out those under 106 cm⁻¹, which together add only 0.07.", "The lowest optical vibration's kinetic energy is 72% Au and 28% F, and the highest one's 86% F and 14% Au.", "The structure's symmetry forbids piezoelectricity.", "For comparison, the crystal was relaxed again and calculated wholly in PBEsol, with a U of 3.5 eV on Pd. Its volume there is 3.2% larger. That gives a mean electronic permittivity of 3.57 and a static one of 4.92, with the lowest vibration at 26 cm⁻¹. That relaxation, and any run in PBEsol with phonons or Berry phases, count in this record's times, but not in its values.", "The remaining notes are on the crystal's structure and ground state.", "Without a U, the gap in r²SCAN of a compound with moments on an open d shell can be several times too narrow."]}, "run_times": {"this_property": ["r²SCAN finite-difference Γ-point phonons with their ground state (22 atoms, 48 k-points, spin-polarised): 29 min on 16 vCPUs (AMD EPYC).", "r²SCAN single point with Berry-phase polarisation, 34 runs (22 atoms, 108 k-points, spin-polarised): 2.4 to 4.2 min each on 16 vCPUs (AMD EPYC), summing to 1.8 h.", "HSE06 single point (22 atoms, 16 k-points, spin-polarised): 55 s on 16 vCPUs (AMD EPYC).", "HSE06 DFPT permittivity and Born charges with their ground state (22 atoms, 16 k-points, spin-polarised): 16 min on 32 vCPUs (AMD EPYC).", "PBEsol+U single point (22 atoms, 36 k-points, spin-polarised): 25 s on 4 vCPUs (AMD EPYC).", "PBEsol+U single point (22 atoms, 128 k-points, spin-polarised): 22 s on 16 vCPUs (AMD EPYC).", "PBEsol+U relaxation (22 atoms, 36 k-points, spin-polarised, 7 steps): 21 s on 16 vCPUs (AMD EPYC).", "PBEsol+U single point with band energies, 3 runs (22 atoms, 128 k-points, spin-polarised): from 28 s (bands at 15 k-points) to 49 s (bands at 139 k-points) on 16 vCPUs (AMD EPYC), summing to 1.9 min.", "PBEsol+U DFPT Γ-point phonons, permittivity and Born charges with their ground state (22 atoms, 48 k-points, 192-point k-mesh for the field's response in a reduced basis, spin-polarised): 22 min on 32 vCPUs (AMD EPYC).", "Together these used 58 vCPU-hours."]}}